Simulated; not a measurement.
{"formula": "Y4PdAg2Ga", "space_group": "R-3m", "property": "electric field gradients and quadrupole couplings", "method": {"name": "r²SCAN", "program": "dft", "known_error": "In our tests on 74 crystals, 83 quadrupole couplings of various elements lay typically 10% from the measured ones, and within 25% four times in five, though small ones can be far off."}, "notes": ["The gradients are for atoms at rest. Vzz is the tensor's principal value of largest size. A coupling is the size of eQVzz/h, for the isotope's tabulated quadrupole moment Q (Stone, IAEA, INDC(NDS)-0833, 2021). A site's number counts its element's sites in the structure's order."], "caution": "Some of these results are doubtful; see the notes after them.", "values": {"sites": {"Y1": {"Vzz_1e21_V_per_m2": -0.43, "asymmetry": 0.0}, "Y2": {"Vzz_1e21_V_per_m2": -0.4, "asymmetry": 0.0}, "Pd": {"Vzz_1e21_V_per_m2": null}, "Ag": {"Vzz_1e21_V_per_m2": -0.46, "asymmetry": 0.0}, "Ga": {"Vzz_1e21_V_per_m2": -1.44, "asymmetry": 0.0, "Vzz_axis": "along c (towards a neighbouring Y)", "isotope": "69Ga", "quadrupole_coupling_size_MHz": 5.95, "highest_NQR_line_MHz": 2.98}}}, "structure": {"cell": {"a": 5.059, "c": 24.832}, "sites": [["Y", "6c", 0, 0, 0.1224], ["Y", "6c", 0, 0, 0.373], ["Pd", "3a", 0, 0, 0], ["Ag", "6c", 0, 0, 0.2469], ["Ga", "3b", 0, 0, 0.5]], "relaxed_in": "r²SCAN", "starting_structure": "a calculated one from the Alexandria database"}, "ground_state": {"method": "r²SCAN", "program": "dft", "energy_above_hull_meV_per_atom": 23, "magnetic_order": "none"}, "notes_on_the_results": {"notes": ["In 10²¹ V/m², Vzz comes out as −0.18 (asymmetry 0.00) at Pd. That isn't given as a value, since it changes much with the k-points.", "By Löwdin's projections, Ga's p orbital along the axis of Vzz holds 0.96 electrons, and the two across it 0.92 each on average. These counts move charge from anions to cations, so they compare only between sites with like neighbours, and to about 0.03 electron. In our tests an imbalance of under 0.2 electron followed the gradient poorly.", "At Y1, Y2 and Ag, a coarser mesh of k-points may change the gradient by up to a quarter, or by 0.04 × 10²¹ V/m² where it is small."]}, "run_times": {"this_property": ["r²SCAN single point with electric field gradients, 2 runs (8 atoms): 9 s (1,323 k-points) and 17 s (2,048 k-points) on 16 vCPUs (AMD EPYC).", "r²SCAN single point (8 atoms, 500 k-points): 20 s on 4 vCPUs (AMD EPYC).", "Together these used 8.3 vCPU-minutes."]}}